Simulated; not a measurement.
{"formula": "KMn2PdBr8", "space_group": "P-1", "property": "effective masses", "method": {"name": "r²SCAN+U+rVV10 without spin–orbit coupling or phonons, as the bare bands' conductivity masses, averaged over each edge's carriers at 300 K", "program": "The DFT code and BoltzTraP2 26.3.1"}, "notes": ["A carrier's mass is the harmonic mean over directions.", "The distance to the next band is the least at one k-point, among the states within 0.1 eV of the edge.", "The moments are held in their order, which a real crystal may have lost at 300 K. Another order, even of nearly the same energy, can halve or double a heavy mass.", "These masses can depend strongly on the U, and with the same U two codes differed by a quarter in one of our tests. Real carriers in such a crystal may hop as small polarons, which are left out.", "The remaining notes are on the crystal's structure and ground state.", "r²SCAN+U+rVV10 can choose the wrong magnetic order, or give one to a crystal that really has none."], "caution": "Some of these results are doubtful; see the notes after them.", "structure": {"cell": {"a": 6.505, "b": 6.572, "c": 9.134, "alpha": 91.85, "beta": 92.88, "gamma": 116.66}, "sites": [["K", "1a", 0, 0, 0], ["Mn", "2i", 0.3379, 0.6714, 0.269], ["Pd", "1b", 0, 0, 0.5], ["Br", "2i", 0.0402, 0.3196, 0.674], ["Br", "2i", 0.3001, 0.9565, 0.6549], ["Br", "2i", 0.3171, 0.2957, 0.328], ["Br", "2i", 0.3296, 0.6807, 0.0019]], "relaxed_in": "r²SCAN+U+rVV10 (U = 1.7 eV on Mn)", "starting_structure": "a calculated one from the Alexandria database"}, "values": {"electron_mass_mₑ": 1.7, "electron_masses_by_direction_mₑ": {"at 6° from [111]": 0.73, "at 24° from [1−11]": 3.3, "at 28° from [10−1]": 15}, "electron_density_of_states_mass_mₑ": 3.4, "effective_density_of_conduction_states_at_300_K_per_cm3": 1.6e+20, "distance_to_the_next_conduction_band_of_its_spin_eV": 0.16, "hole_mass_mₑ": 9.2, "hole_masses_by_direction_mₑ": {"at 22° from [111]": 7.5, "at 15° from [11−1]": 8.9, "at 19° from [1−11]": 12}, "hole_density_of_states_mass_mₑ": 9.1, "effective_density_of_valence_states_at_300_K_per_cm3": 6.9e+20, "distance_to_the_next_valence_band_of_its_spin_eV": 0.07}, "ground_state": {"method": "r²SCAN+U+rVV10", "program": "dft", "energy_above_hull_meV_per_atom": 100, "magnetic_order": "antiferromagnetic", "kind_of_order_is_decided_in_this_method": false}, "notes_on_the_results": {"notes": ["The gap of these bands, 0.60 eV, is well under HSE06's, 1.30, but HSE06 can overstate the gaps of such compounds, so either may be the nearer.", "The magnetic cell is twice as large as the crystal's primitive cell. That folds the bands, so the next band can be the same one, brought from another wavevector.", "The remaining notes are on the crystal's structure and ground state.", "The crystal's relaxation began in space group P-3 with 12 atoms in the primitive cell, and didn't keep that symmetry.", "The magnetic order is undecided, since the states that were compared may fill their orbitals differently.", "Against the structure on which the magnetic orders were first compared, the lowest one's relaxation strains the crystal by up to 6.0% and shifts atoms by up to 0.14 Å.", "The crystal has moments on Pd, which has no U, and in our tests on such compounds the gap in r²SCAN+U+rVV10 was typically a third of HSE06's."], "on_the_method": {"known_error": "We have no test on magnets or on bands as narrow as its holes', whose masses depend strongly on the functional and the U, and whose real carriers often hop as small polarons."}}, "run_times": {"this_property": ["r²SCAN+U+rVV10 single point with band energies, 6 runs (24 atoms, 72 k-points, spin-polarised): from 28 s (bands at 50 k-points) to 4.1 min (bands at 320 k-points) on 16 vCPUs, summing to 12 min.", "BoltzTraP2, band interpolation and Boltzmann transport (24 atoms, 16 bands, 570 irreducible k-points): 8 s on 4 vCPUs (Intel Xeon).", "Together these used 3.1 vCPU-hours."]}}